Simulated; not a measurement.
{"molecule": "PCl2(OSiMe3)", "what": "The cross section and rate for the ionisation of dichloro(trimethylsiloxy)phosphine by electrons, with its polarisability, in the gas", "formula": "C3H9Cl2OPSi", "ligands": {"OSiMe3": "trimethylsiloxo"}, "about": "Each species is calculated as one molecule in vacuum, in its lowest form found. Molecules are chosen to fill series, and some have never been made.", "series": ["The ions of MCl2(OSiMe3), in the gas", "The ions of P(OSiMe3)X2, in the gas", "The ions of PCl2X, in the gas"], "method": {"structure": "The lowest form found of the neutral, a singlet, from starts that the learned potential OrbMol-v2 proposed. It was relaxed in ωB97X-D3(BJ), in PySCF.", "cross_section": "The binary-encounter-Bethe (BEB) model of Kim and Rudd (Phys. Rev. A 50, 3954), a formula with no fitted constant, on the binding and kinetic energies of Hartree–Fock orbitals from PySCF 2.15.1. Those are in def2-TZVP. The level with the largest share (94%) of the orbital that ωB97X-D3(BJ)'s ion lacks is moved to ωB97M-V's vertical ionisation energy, as is any that lies above that, and the others keep Hartree–Fock's energies, which are often too deep. The rates depend strongly on those levels, so they're rougher than the peak. It's the total over all the ions that a collision gives, but leaves out excitation followed by autoionisation. Orbitals of like energies are listed together. Atoms beyond Ne have that basis uncontracted, and SBKJC core potentials, after Huo and Kim (Chem. Phys. Lett. 319, 576). Ionisation from those cores is left out.", "on_G₀W₀'s_levels": "The same sum, on ωB97X-D3(BJ)'s orbitals in that basis, with their binding energies from PySCF's G₀W₀ (density-fitted, by analytic continuation), and with no level moved. Each estimates a band of the photoelectron spectrum, without spin–orbit coupling, though beyond about 20 eV a real band often breaks up into satellites. Levels that DFT puts deeper than 40 eV only keep DFT's energies, and are marked so. A level's make-up is Löwdin's, in the free atoms' orbitals.", "dipole_and_polarisability": "ωB97M-V without its VV10 term, in PySCF, with all electrons in x2c-TZVPPall and diffuse functions. The polarisability is the electronic part alone, from the dipole in small static fields."}, "checks_against_measurements": ["On 13 measured peak cross sections of main-group molecules (etchants, CO2 and halides of Si, Ga, Ge and Sn), BEB on Hartree–Fock's levels is off by a mean of 1.54 Å² (20.6%), and it misses the limits that were set beforehand (20% in values, 50% in their differences, and 85% of those with the right sign). Its mean signed error is -9.8%, and its largest is 3.71 Å². Its differences between related molecules are 38% off, and 10 of the 11 that are clearly not zero have the right sign. On those 13, BEB on G₀W₀'s levels is off by 22.7%, and misses the limits too. On 7 more (alcohols, oxides of nitrogen and C2H2), which are too few to judge, the two are off by 12.5% and 20.6%, or 16.1% and 19.5% with a rough value for SiMe4.", "The rates, and the cross sections away from the peak, aren't checked.", "On 240 measured photoelectron bands up to 20 eV, of 50 small closed-shell molecules with no metal (matched in order), G₀W₀ is off by a mean of 0.24 eV (1.6%) and at most 1.0 eV, which passes the limit of 3% that was set beforehand. On 58 measured first bands of closed shells, many with heavy atoms, G₀W₀ is off by a mean of 0.15 eV (1.3%) and at most 0.5 eV, which passes the limit of 3% that was set beforehand. Radicals' aren't checked.", "On 16 measured polarisabilities (of hydrides, halides, three metallocenes and OsO4), ωB97M-V is off by a mean of 0.31 Å³ (3.6%), which passes the limit of 6% that was set beforehand, as do its trends. It had no case like this one, so this counts as unchecked."], "vertical_ionisation_energy_eV": {"ωB97M-V": 9.79, "PBE0-D3(BJ)": 9.58, "r²SCAN-D4": 9.35, "B2GP-PLYP-D3(BJ)": 9.72, "CCSD(T)": 9.83}, "Hartree–Fock_orbitals_[binding_eV,kinetic_eV,electrons]": [[10.4, 25.3, 2, "moved to the ionisation energy"], [12.0, 31.9, 4], [12.2, 25.5, 2], [12.7, 25.3, 2], [13.1, 26.6, 2], [13.9, 24.5, 2], [14.2, 35.5, 2], [14.8, 27.8, 4], [15.1, 26.2, 4], [15.5, 24.5, 4], [16.3, 24.0, 2], [17.0, 39.1, 4], [18.7, 30.6, 2], [22.7, 35.4, 2], [25.4, 33.0, 4], [26.7, 28.6, 2], [29.6, 15.0, 2], [30.8, 15.1, 2], [38.0, 67.3, 2], [305.0, 435.9, 6], [560.3, 794.3, 2]], "BEB_cross_section_Å²": {"10 eV": 0.0321, "12 eV": 0.362, "15 eV": 2.07, "20 eV": 6.97, "30 eV": 14.1, "50 eV": 20.1, "70 eV": 21.4, "100 eV": 20.8, "200 eV": 16.3, "500 eV": 9.5, "1000 eV": 5.73}, "its_peak": {"eV": 74, "Å²": 21.4}, "BEB_rate_coefficient_for_Maxwellian_electrons_m³_per_s": {"kT = 2 eV": {"value": 3.4e-16, "with_the_methods'_highest_and_lowest_ionisation_energies": [3.3e-16, 3.9e-16]}, "kT = 3 eV": {"value": 3.2e-15, "with_the_methods'_highest_and_lowest_ionisation_energies": [3.2e-15, 3.5e-15]}, "kT = 5 eV": {"value": 2.4e-14, "with_the_methods'_highest_and_lowest_ionisation_energies": [2.4e-14, 2.5e-14]}, "kT = 10 eV": {"value": 1.4e-13, "with_the_methods'_highest_and_lowest_ionisation_energies": [1.4e-13, 1.4e-13]}}, "on_G₀W₀'s_levels": {"G₀W₀_levels_[binding_eV,kinetic_eV,electrons,make-up]": [[10.0, 27.2, 2, "40% Cl 3p, 29% P 3p"], [11.2, 34.1, 4, "50% C 2p"], [11.4, 26.3, 2, "83% Cl 3p"], [11.8, 25.8, 2, "79% Cl 3p"], [12.2, 28.3, 2, "75% Cl 3p"], [12.8, 26.5, 2, "74% Cl 3p"], [13.0, 38.7, 2, "35% Cl 3p, 34% O 2p"], [13.9, 28.8, 4, "53% C 2p, 35% H 1s"], [14.3, 27.0, 4, "52% C 2p, 28% H 1s"], [14.7, 24.9, 4, "54% C 2p, 30% H 1s"], [15.2, 24.3, 2, "53% C 2p"], [15.3, 34.7, 4, "40% O 2p"], [17.0, 29.8, 2, "28% Cl 3p, 22% O 2p"], [20.2, 34.4, 2, "39% O 2p, 22% P 3s"], [22.4, 33.9, 4, "52% C 2s, 36% H 1s"], [23.4, 28.6, 2, "46% C 2s, 30% H 1s"], [24.8, 15.1, 2, "88% Cl 3s"], [26.0, 16.3, 2, "72% Cl 3s"], [32.0, 65.9, 2, "68% O 2s"], [279.1, 435.5, 6, "99% C 1s", "DFT's"], [523.8, 793.8, 2, "100% O 1s", "DFT's"]], "BEB_cross_section_Å²": {"10 eV": 0.00559, "12 eV": 0.554, "15 eV": 3.02, "20 eV": 8.8, "30 eV": 16.8, "50 eV": 23.1, "70 eV": 24.2, "100 eV": 23.3, "200 eV": 18.1, "500 eV": 10.5, "1000 eV": 6.29}, "its_peak": {"eV": 70, "Å²": 24.2}, "BEB_rate_coefficient_for_Maxwellian_electrons_m³_per_s": {"kT = 2 eV": 4.5e-16, "kT = 3 eV": 4.2e-15, "kT = 5 eV": 3e-14, "kT = 10 eV": 1.7e-13}, "agreement": "Its first level, at 9.96 eV, is 2% above ωB97M-V's vertical ionisation energy. Its peak is 13% above that on Hartree–Fock's levels, and its rate at kT = 3 eV is 32% above theirs."}, "in_ωB97M-V": {"dipole_moment_D": 2.63, "mean_polarisability_Å³": 17.4}, "atoms_in_ωB97X-D3(BJ)_Å": "P 0.000 0.000 0.000; Cl 0.379 0.045 -2.039; Cl -0.628 1.971 0.223; C -3.587 -2.380 -0.567; Si -2.993 -0.628 -0.403; C -3.864 0.264 0.975; C -3.120 0.292 -2.012; O -1.365 -0.781 0.059; H -3.023 -2.916 -1.347; H -4.654 -2.401 -0.843; H -3.469 -2.929 0.380; H -4.946 0.315 0.770; H -3.725 -0.260 1.933; H -3.487 1.292 1.086; H -2.671 1.294 -1.944; H -4.184 0.409 -2.275; H -2.622 -0.253 -2.828", "run_times": ["ωB97X-D3(BJ) relaxations of a neutral species, with its vibrations, and its single points in four functionals and with spin–orbit coupling, and its ions at that structure, its Hartree–Fock orbitals and its dipole in small fields, in PySCF (17 atoms): 1,028 s on 8 vCPUs (Intel Xeon).", "ωB97X-D3(BJ) single points of a neutral and its cation, with the neutral's Hartree–Fock orbitals and G0W0 levels, in PySCF (17 atoms): 205 s on 8 vCPUs (AMD EPYC)."]}